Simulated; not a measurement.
{"formula": "Sr3GaAlSi2", "space_group": "Imm2", "property": "relaxed structure and formation energy", "method": {"name": "r²SCAN", "program": "dft", "known_error": "On alloys and other crystals with few anions or none in our tests, it missed measured formation enthalpies by 0.05 eV per atom and volumes by 1.5% on average. Its competing phases and elements may have used one too. Put on one zero, their energies agreed within 0.13 meV per atom in nine of ten, but about one magnetic run in fifty ended in another state."}, "notes": ["A learned potential took the relaxation's first steps, and DFT finished it. No distortion of lower symmetry was looked for, except any that an order of spins or orbitals brings, so the crystal may be unstable against one.", "The hull is built from a list of measured and predicted phases of these elements, in the same method. Most of those were relaxed by a learned potential and then loosely by DFT, which in a few left the potential's cell as it was.", "The states at the Fermi level are averaged over about 0.1 eV.", "A label such as Sr1 counts that element's sites, in the structure's order.", "Our list of phases has no other structure of this formula, so none was compared."], "structure": {"cell": {"a": 4.183, "b": 4.819, "c": 19.038}, "sites": [["Sr", "2a", 0, 0, 0], ["Sr", "2a", 0, 0, 0.3678], ["Sr", "2b", 0, 0.5, 0.6805], ["Ga", "2b", 0, 0.5, 0.1174], ["Al", "2b", 0, 0.5, 0.2483], ["Si", "2a", 0, 0, 0.545], ["Si", "2a", 0, 0, 0.8207]], "relaxed_in": "r²SCAN", "before_relaxation": {"source": "a calculated one from the Open Quantum Materials Database", "space_group": "Imm2", "cell": {"a": 4.187, "b": 4.804, "c": 19.121}, "sites": [["Sr", "2a", 0, 0, 0], ["Sr", "2a", 0, 0, 0.3688], ["Sr", "2b", 0, 0.5, 0.682], ["Ga", "2b", 0, 0.5, 0.1179], ["Al", "2b", 0, 0.5, 0.2494], ["Si", "2a", 0, 0, 0.5447], ["Si", "2a", 0, 0, 0.822]]}}, "values": {"formation_energy_eV_per_atom": -0.539, "energy_above_hull_meV_per_atom": 0, "cohesive_energy_eV_per_atom": 3.56, "band_gap_eV": 0.0, "states_at_fermi_level_per_eV_per_atom": 0.27, "unenhanced_sommerfeld_coefficient_mJ_per_K2_per_mol_of_atoms": 0.65, "density_g_per_cm3": 3.6, "volume_Å3_per_atom": 27.42, "magnetic_order": "none", "dimensions_of_bonding": 3, "is_polar": true, "nearest_neighbours_Å": {"Ga–Al": 2.49, "Ga–Si": 2.5, "Al–Si": 2.51, "Sr–Ga": 3.29, "Sr–Si": 3.3}, "neighbours": {"Sr1": "2 Ga at 3.29 Å, 5 Si (4 at 3.30 and 1 at 3.41 Å) and 8 Sr (2 at 4.02, 4 at 4.06 and 2 at 4.18 Å)", "Sr2": "5 Si (4 at 3.31 and 1 at 3.37 Å), 2 Al at 3.31 Å and 8 Sr (4 at 4.06, 2 at 4.13 and 2 at 4.18 Å)", "Sr3": "4 Ga at 3.41 Å, 4 Al at 3.44 Å, 4 Si (2 at 3.53 and 2 at 3.60 Å) and 6 Sr (2 at 4.02, 2 at 4.13 and 2 at 4.18 Å)", "Ga": "1 Al at 2.49 Å, 2 Si at 2.50 Å and 6 Sr (2 at 3.29 and 4 at 3.41 Å)", "Al": "1 Ga at 2.49 Å, 2 Si at 2.51 Å and 6 Sr (2 at 3.31 and 4 at 3.44 Å)", "Si1": "2 Ga at 2.50 Å (113° apart) and 7 Sr (4 at 3.30, 1 at 3.37 and 2 at 3.53 Å)", "Si2": "2 Al at 2.51 Å (113° apart) and 7 Sr (4 at 3.31, 1 at 3.41 and 2 at 3.60 Å)"}, "lowest_mixture_of_other_formulas": [{"formula": "Sr3Al2Si2", "space_group": "Immm", "share_of_atoms": 0.5, "formation_energy_eV_per_atom": -0.483, "structure_is_from": "the Materials Project"}, {"formula": "Sr3Ga2Si2", "space_group": "Immm", "share_of_atoms": 0.5, "formation_energy_eV_per_atom": -0.585, "structure_is_by_analogy": true}], "energy_above_that_mixture_meV_per_atom": -4}, "notes_on_the_results": {"notes": ["The formation energy is relative to fcc Sr (ferromagnetic in r²SCAN, unlike the real metal; the moments lower that metal by about 8 meV per Sr atom), α-Ga, fcc Al and diamond Si.", "The relaxed crystal is itself among the listed phases, one from OQMD.", "No moments survive from a start with parallel spins.", "Its electrons could fill whole bands, but these overlap the next by at least 1.41 eV."]}, "run_times": {"relaxation_and_ground_state": ["The learned potential PET-MAD, first guess at the structure, which DFT may not use (7 atoms): 11 s on 4 vCPUs (Intel Xeon).", "r²SCAN single point, 4 runs (7 atoms): from 10 s (160 k-points, light settings) to 22 s (160 k-points, spin-polarised, light settings) on 4 vCPUs (AMD EPYC), summing to 65 s.", "r²SCAN relaxation (7 atoms, 200 k-points, 5 steps): 6 s on 16 vCPUs (AMD EPYC).", "r²SCAN single point with band energies (7 atoms, 240 k-points, bands at 239 k-points): 17 s on 16 vCPUs (AMD EPYC).", "Together these used 11 vCPU-minutes."]}}